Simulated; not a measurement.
{"material": "amorphous Zr₃₇La₃₁Al₂₅Si₇ oxide", "nominal_atomic_percent": {"Al": 9.19, "La": 11.4, "O": 63.24, "Si": 2.57, "Zr": 13.6}, "how_its_cells_were_made": "The learned potential PET-MAD-S 1.6 cooled 6 melts of about 99 atoms (starting temperature 3900 to 4300 K) at 86 to 96 K/ps, with its pressure corrected to DFT's, to 45% of their starting temperature, and then to 300 K in a few ps. VASP, in r²SCAN+rVV10 without spin, then relaxed each glass's atoms and volume at 0 K. Springs kept the hot anions from pairing. So fast a quench leaves more disorder than a real glass has, and the composition may really crystallise or unmix.", "cell": "Number 2 of 6. One cell's values scatter about the glass's.", "atoms_in_the_cell": {"Al": 9, "La": 11, "O": 62, "Si": 2, "Zr": 14}, "structure": {"method": "A learned potential's quench, last relaxed in r²SCAN+rVV10 by our DFT code.", "cubic_cell_side_angstrom": 10.955, "positions_angstrom": {"Al": [[1.49, 8.63, 7.88], [2.8, 1.78, 2.83], [2.25, 5.96, 0.58], [10.7, 4.46, 0.73], [7.13, 10.57, 5.92], [2.03, 9.03, 0.96], [2.92, 3.8, 9.3], [5.38, 6.7, 1.84], [6.17, 10.56, 8.72]], "La": [[4.34, 1.27, 6.15], [9.24, 8.73, 8.37], [4.5, 8.29, 6.03], [8.6, 2.48, 6.59], [4.05, 0.41, 10.86], [10.79, 10.37, 5.2], [8.5, 1.84, 10.72], [7.84, 0.44, 3.05], [2.87, 4.92, 3.6], [4.59, 7.12, 9.46], [10.12, 7.81, 1.97]], "O": [[1.4, 8.67, 6.03], [9.01, 10.62, 1.04], [2.57, 5.5, 9.87], [6.42, 7.09, 5.56], [1.27, 1.85, 1.94], [10.71, 4.39, 9.98], [8.94, 6.08, 8.62], [2.24, 1.31, 7.09], [9.37, 5.65, 1.02], [3.21, 8.51, 8.14], [1.67, 4.06, 7.92], [0.4, 6.99, 4.02], [6.24, 7.17, 0.32], [5.88, 10.12, 7.04], [6.42, 5.3, 9.11], [3.73, 0.48, 2.24], [8.75, 6.18, 3.51], [3.72, 8.98, 1.31], [0.85, 9.57, 2.19], [10.67, 1.17, 10.46], [4.65, 6.08, 7.19], [10.08, 4.36, 6.77], [4.01, 10.28, 4.76], [4.26, 3.6, 8.0], [3.78, 6.04, 1.49], [10.76, 2.0, 7.84], [7.8, 2.63, 8.74], [1.22, 4.89, 1.56], [6.19, 10.47, 1.65], [0.79, 4.2, 4.57], [2.93, 6.96, 4.78], [5.42, 9.59, 10.01], [0.49, 10.07, 8.09], [5.41, 7.8, 3.2], [8.77, 10.48, 6.51], [4.47, 3.87, 10.56], [10.2, 0.73, 3.13], [1.38, 7.47, 0.58], [10.56, 1.81, 5.34], [6.22, 5.2, 2.37], [3.9, 3.11, 2.47], [6.42, 4.21, 6.69], [7.14, 2.63, 2.41], [2.1, 2.04, 4.41], [6.69, 9.75, 4.42], [9.18, 3.76, 4.16], [6.82, 7.79, 8.33], [7.77, 10.48, 9.5], [2.53, 2.1, 9.78], [4.0, 3.92, 5.48], [9.33, 9.06, 4.09], [9.86, 3.19, 1.65], [5.3, 1.17, 8.56], [6.84, 1.28, 5.42], [6.03, 1.92, 0.01], [8.76, 8.0, 10.59], [0.83, 6.17, 6.33], [8.9, 6.91, 6.1], [7.8, 8.32, 2.1], [1.73, 10.44, 10.84], [7.42, 4.17, 0.28], [0.38, 7.46, 8.57]], "Si": [[1.43, 7.23, 5.27], [4.79, 4.53, 6.74]], "Zr": [[7.25, 9.24, 0.31], [10.94, 2.62, 3.48], [4.73, 9.75, 2.92], [0.12, 0.27, 1.26], [7.22, 6.2, 7.23], [0.12, 5.44, 8.33], [10.08, 5.56, 5.07], [7.64, 7.88, 4.11], [8.21, 4.44, 2.43], [5.51, 3.48, 1.33], [1.04, 0.94, 8.94], [5.92, 3.16, 9.22], [7.91, 6.02, 10.37], [1.1, 2.83, 6.4]]}}, "density": {"method": "The volume that VASP's r²SCAN+rVV10 gave after the learned potential's quench.", "known_error": "It was 4% from the measured density (root mean square) in 45 oxide glasses and dense films.", "g_per_cm3": 5.17}, "thermal_conductivity": {"method": "Calculated by the harmonic theory of Allen and Feldman, in r²SCAN+rVV10 without spin, by our plane-wave PAW DFT code. That relaxed the cell's atoms again at its volume, to 0.003 eV/Å, and found its force constants by perturbation theory, at 500 eV and Γ. They were interpolated to 4×4×4 wavevectors, with the long-ranged forces of the Born charges. A mode's diffusivity sums its couplings to the others by the heat flux, and we gave that sum's delta function a Gaussian's standard deviation of 1.2 meV, which is four spacings of the lower half of the modes. The modes have Bose–Einstein statistics, and the structure is frozen at every temperature. Anharmonicity, the long free paths of sound waves, any electrons' heat and a film's interfaces are left out.", "known_error": "It usually reads low, and it failed its check on films. For about 55 bulk oxide glasses at room temperature, it gave a median 0.8 of the measured value, and 0.65 to 1.1 for eight in ten. About a quarter of those were measured as diffusivities, which we multiplied by our own heat capacities. For 19 oxide and nitride films the median was 0.8 too, but that range was 0.5 to 1.6, and it predicted the changes between one laboratory's films no better than assuming none. In–Zn and In–Ga–Zn oxides read 0.45 to 0.75, and no oxide of Hf or Zr could be checked. Other temperatures are nearly unchecked, and the cold values can be much lower still, as Si₃N₄'s was at 100 K.", "at_300_k_w_per_m_k": 0.851, "along_x_y_and_z_at_300_k_w_per_m_k": [0.861, 0.802, 0.89], "by_temperature_w_per_m_k": {"100 K": 0.419, "150 K": 0.587, "200 K": 0.707, "250 K": 0.792, "300 K": 0.851, "400 K": 0.924, "500 K": 0.964, "600 K": 0.988}}, "dielectric_response": {"method": "Perturbation theory in r²SCAN+rVV10 by our DFT code, on a shifted 2×2×2 mesh, with the ions' part from the harmonic modes at Γ. One soft mode can dominate that part in a cell.", "known_error": "These weren't themselves checked against measurements. In 356 oxide cells both constants were a median 2% above those of a method in VASP, whose static constant erred by about 25% against measured oxides. That one was 1.6 to 1.8 times too high for five of nine films with much La or Zr, and only 0.4 to 0.6 of the four highest measured constants, those of Nb₂O₅, SrTa₂O₆, LaLuO₃ and a bismuth borate.", "electronic_dielectric_constant": 3.96, "static_dielectric_constant": 23.0, "mean_born_charges_e": {"Al": 2.79, "La": 4.18, "O": -2.33, "Si": 3.2, "Zr": 4.79}}, "run_times": ["r²SCAN+rVV10 relaxation, perturbation theory with a field and Allen–Feldman sums in our DFT code (98 atoms): 608 s on 16 vCPUs (AMD EPYC)."]}